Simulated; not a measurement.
{"series": "A molecule parts over two of the surface's atoms (the proton's relay: none; the surface: chlorinated monoclinic HfO₂(-111), with 2.3 terminal Cl and 6.9 bridging Cl per nm²; the site: 1; the cation's halogens: Cl₃; the atoms to which its halves are drawn: Hf and O)", "what_changes": "the etchant", "about": "These values are gathered from the members' own records, and the series may have further members that aren't given here. A pair of members is compared in the methods that have both. The methods disagree on it if two put it in opposite orders, each by more than any stated margin, and it's otherwise too close to tell if one is within that margin. Signs are counted likewise. A percentage is null where the mean size is within the margin. Agreement between methods doesn't show that they're right.", "quantities": [{"quantity": "the barrier from the lowest earlier minimum on the surface to the saddle, in eV", "methods_and_checks": ["Plane-wave PAW DFT on slabs in the DFT code, with no zero-point terms. A learned potential proposed the structures, r²SCAN+rVV10 converged them, and any other method is a single point on those. This sort of step hasn't been checked against measurements. Where 17 saddles from the same search were set against experiments, mostly for small molecules on silicon and metals, r²SCAN+rVV10's energy from the gas was off by 0.38 eV on average (70% of their mean size), and too low in 16. RPBE has no dispersion term, so can put a state that dispersion binds, as it does a large adsorbed molecule, far too high. The methods' agreement is therefore also counted without it."], "members": [{"member": "HCl", "note": "Its own record lists a doubt.", "r²SCAN+rVV10": 1.46, "HSE06-D3(BJ)": 1.48, "rev-vdW-DF2": 1.43, "RPBE": 1.89, "ωB97M-V": 1.61}, {"member": "HF", "note": "Its own record lists a doubt. Its path leads to *HfCl₃–F + H (on 1 O), in a form 1.56 eV above the lowest product found in r²SCAN+rVV10. The barrier to that one wasn't calculated.", "r²SCAN+rVV10": 1.04, "HSE06-D3(BJ)": 1.15, "rev-vdW-DF2": 1.07, "RPBE": 1.43, "ωB97M-V": 1.16}], "agreement": {"margin": 0.03, "all methods but RPBE": {"on_each_member's_sign": {"agree": 2, "disagree": 0}, "on_each_pair's_order": {"agree": 1, "disagree": 0}}, "all methods": {"on_each_member's_sign": {"agree": 2, "disagree": 0}, "on_each_pair's_order": {"agree": 1, "disagree": 0}}, "HSE06-D3(BJ) against r²SCAN+rVV10": {"on_each_member's_sign": {"agree": 2, "disagree": 0}, "on_each_pair's_order": {"agree": 1, "disagree": 0}, "mean_difference": 0.065, "mean_absolute_difference_as_percent_of_the_mean_size": 5.2, "mean_absolute_difference_in_changes_between_members_as_percent_of_their_mean_size": 21.4}, "rev-vdW-DF2 against r²SCAN+rVV10": {"on_each_member's_sign": {"agree": 2, "disagree": 0}, "on_each_pair's_order": {"agree": 1, "disagree": 0}, "mean_difference": 0.0, "mean_absolute_difference_as_percent_of_the_mean_size": 2.4, "mean_absolute_difference_in_changes_between_members_as_percent_of_their_mean_size": 14.3}, "ωB97M-V against r²SCAN+rVV10": {"on_each_member's_sign": {"agree": 2, "disagree": 0}, "on_each_pair's_order": {"agree": 1, "disagree": 0}, "mean_difference": 0.135, "mean_absolute_difference_as_percent_of_the_mean_size": 10.8, "mean_absolute_difference_in_changes_between_members_as_percent_of_their_mean_size": 7.1}, "RPBE against r²SCAN+rVV10": {"on_each_member's_sign": {"agree": 2, "disagree": 0}, "on_each_pair's_order": {"agree": 1, "disagree": 0}, "mean_difference": 0.41, "mean_absolute_difference_as_percent_of_the_mean_size": 32.8, "mean_absolute_difference_in_changes_between_members_as_percent_of_their_mean_size": 9.5}}}, {"quantity": "the largest rise on the whole way from the reactants to the products, any desorption included, in eV", "methods_and_checks": ["Plane-wave PAW DFT on slabs in the DFT code, with no zero-point terms. A learned potential proposed the structures, r²SCAN+rVV10 converged them, and any other method is a single point on those. This sort of step hasn't been checked against measurements. Where 17 saddles from the same search were set against experiments, mostly for small molecules on silicon and metals, r²SCAN+rVV10's energy from the gas was off by 0.38 eV on average (70% of their mean size), and too low in 16. RPBE has no dispersion term, so can put a state that dispersion binds, as it does a large adsorbed molecule, far too high. The methods' agreement is therefore also counted without it."], "members": [{"member": "HCl", "note": "Its own record lists a doubt.", "r²SCAN+rVV10": 1.46, "HSE06-D3(BJ)": 1.48, "rev-vdW-DF2": 1.43, "RPBE": 1.92, "ωB97M-V": 1.61}, {"member": "HF", "note": "Its own record lists a doubt. Its path leads to *HfCl₃–F + H (on 1 O), in a form 1.56 eV above the lowest product found in r²SCAN+rVV10. The barrier to that one wasn't calculated.", "r²SCAN+rVV10": 1.04, "HSE06-D3(BJ)": 1.15, "rev-vdW-DF2": 1.07, "RPBE": 1.43, "ωB97M-V": 1.16}], "agreement": {"margin": 0.03, "all methods but RPBE": {"on_each_member's_sign": {"agree": 2, "disagree": 0}, "on_each_pair's_order": {"agree": 1, "disagree": 0}}, "all methods": {"on_each_member's_sign": {"agree": 2, "disagree": 0}, "on_each_pair's_order": {"agree": 1, "disagree": 0}}, "HSE06-D3(BJ) against r²SCAN+rVV10": {"on_each_member's_sign": {"agree": 2, "disagree": 0}, "on_each_pair's_order": {"agree": 1, "disagree": 0}, "mean_difference": 0.065, "mean_absolute_difference_as_percent_of_the_mean_size": 5.2, "mean_absolute_difference_in_changes_between_members_as_percent_of_their_mean_size": 21.4}, "rev-vdW-DF2 against r²SCAN+rVV10": {"on_each_member's_sign": {"agree": 2, "disagree": 0}, "on_each_pair's_order": {"agree": 1, "disagree": 0}, "mean_difference": 0.0, "mean_absolute_difference_as_percent_of_the_mean_size": 2.4, "mean_absolute_difference_in_changes_between_members_as_percent_of_their_mean_size": 14.3}, "ωB97M-V against r²SCAN+rVV10": {"on_each_member's_sign": {"agree": 2, "disagree": 0}, "on_each_pair's_order": {"agree": 1, "disagree": 0}, "mean_difference": 0.135, "mean_absolute_difference_as_percent_of_the_mean_size": 10.8, "mean_absolute_difference_in_changes_between_members_as_percent_of_their_mean_size": 7.1}, "RPBE against r²SCAN+rVV10": {"on_each_member's_sign": {"agree": 2, "disagree": 0}, "on_each_pair's_order": {"agree": 1, "disagree": 0}, "mean_difference": 0.425, "mean_absolute_difference_as_percent_of_the_mean_size": 34.0, "mean_absolute_difference_in_changes_between_members_as_percent_of_their_mean_size": 16.7}}}, {"quantity": "the saddle's energy from the gas, in eV", "methods_and_checks": ["Plane-wave PAW DFT on slabs in the DFT code, with no zero-point terms. A learned potential proposed the structures, r²SCAN+rVV10 converged them, and any other method is a single point on those. This sort of step hasn't been checked against measurements. Where 17 saddles from the same search were set against experiments, mostly for small molecules on silicon and metals, r²SCAN+rVV10's energy from the gas was off by 0.38 eV on average (70% of their mean size), and too low in 16. RPBE has no dispersion term, so can put a state that dispersion binds, as it does a large adsorbed molecule, far too high. The methods' agreement is therefore also counted without it."], "members": [{"member": "HCl", "note": "Its own record lists a doubt.", "r²SCAN+rVV10": 1.18, "HSE06-D3(BJ)": 1.15, "rev-vdW-DF2": 1.17, "RPBE": 1.92, "ωB97M-V": 1.34}, {"member": "HF", "note": "Its own record lists a doubt. Its path leads to *HfCl₃–F + H (on 1 O), in a form 1.56 eV above the lowest product found in r²SCAN+rVV10. The barrier to that one wasn't calculated.", "r²SCAN+rVV10": 0.66, "HSE06-D3(BJ)": 0.82, "rev-vdW-DF2": 0.75, "RPBE": 1.37, "ωB97M-V": 0.82}], "agreement": {"margin": 0.03, "all methods but RPBE": {"on_each_member's_sign": {"agree": 2, "disagree": 0}, "on_each_pair's_order": {"agree": 1, "disagree": 0}}, "all methods": {"on_each_member's_sign": {"agree": 2, "disagree": 0}, "on_each_pair's_order": {"agree": 1, "disagree": 0}}, "HSE06-D3(BJ) against r²SCAN+rVV10": {"on_each_member's_sign": {"agree": 2, "disagree": 0}, "on_each_pair's_order": {"agree": 1, "disagree": 0}, "mean_difference": 0.065, "mean_absolute_difference_as_percent_of_the_mean_size": 10.3, "mean_absolute_difference_in_changes_between_members_as_percent_of_their_mean_size": 36.5}, "rev-vdW-DF2 against r²SCAN+rVV10": {"on_each_member's_sign": {"agree": 2, "disagree": 0}, "on_each_pair's_order": {"agree": 1, "disagree": 0}, "mean_difference": 0.04, "mean_absolute_difference_as_percent_of_the_mean_size": 5.4, "mean_absolute_difference_in_changes_between_members_as_percent_of_their_mean_size": 19.2}, "ωB97M-V against r²SCAN+rVV10": {"on_each_member's_sign": {"agree": 2, "disagree": 0}, "on_each_pair's_order": {"agree": 1, "disagree": 0}, "mean_difference": 0.16, "mean_absolute_difference_as_percent_of_the_mean_size": 17.4, "mean_absolute_difference_in_changes_between_members_as_percent_of_their_mean_size": 0.0}, "RPBE against r²SCAN+rVV10": {"on_each_member's_sign": {"agree": 2, "disagree": 0}, "on_each_pair's_order": {"agree": 1, "disagree": 0}, "mean_difference": 0.725, "mean_absolute_difference_as_percent_of_the_mean_size": 78.8, "mean_absolute_difference_in_changes_between_members_as_percent_of_their_mean_size": 5.8}}}, {"quantity": "the adsorption energy, in eV", "methods_and_checks": ["Plane-wave PAW DFT on slabs in the DFT code, with no zero-point terms. A learned potential proposed the structures, r²SCAN+rVV10 converged them, and any other method is a single point on those. This sort of step hasn't been checked against measurements. Where 17 saddles from the same search were set against experiments, mostly for small molecules on silicon and metals, r²SCAN+rVV10's energy from the gas was off by 0.38 eV on average (70% of their mean size), and too low in 16. RPBE has no dispersion term, so can put a state that dispersion binds, as it does a large adsorbed molecule, far too high. The methods' agreement is therefore also counted without it."], "members": [{"member": "HCl", "note": "Its own record lists a doubt.", "r²SCAN+rVV10": -0.28, "HSE06-D3(BJ)": -0.32, "rev-vdW-DF2": -0.26, "RPBE": 0.04, "ωB97M-V": -0.28}, {"member": "HF", "note": "Its own record lists a doubt.", "r²SCAN+rVV10": -0.38, "HSE06-D3(BJ)": -0.33, "rev-vdW-DF2": -0.32, "RPBE": -0.05, "ωB97M-V": -0.34}], "agreement": {"margin": 0.03, "all methods but RPBE": {"on_each_member's_sign": {"agree": 2, "disagree": 0}, "on_each_pair's_order": {"agree": 0, "disagree": 0, "too_close_to_tell": 1}}, "all methods": {"on_each_member's_sign": {"agree": 1, "disagree": 1}, "on_each_pair's_order": {"agree": 0, "disagree": 0, "too_close_to_tell": 1}}, "HSE06-D3(BJ) against r²SCAN+rVV10": {"on_each_member's_sign": {"agree": 2, "disagree": 0}, "on_each_pair's_order": {"agree": 0, "disagree": 0, "too_close_to_tell": 1}, "mean_difference": 0.005, "mean_absolute_difference_as_percent_of_the_mean_size": 13.6, "mean_absolute_difference_in_changes_between_members_as_percent_of_their_mean_size": 90.0}, "rev-vdW-DF2 against r²SCAN+rVV10": {"on_each_member's_sign": {"agree": 2, "disagree": 0}, "on_each_pair's_order": {"agree": 1, "disagree": 0}, "mean_difference": 0.04, "mean_absolute_difference_as_percent_of_the_mean_size": 12.1, "mean_absolute_difference_in_changes_between_members_as_percent_of_their_mean_size": 40.0}, "ωB97M-V against r²SCAN+rVV10": {"on_each_member's_sign": {"agree": 2, "disagree": 0}, "on_each_pair's_order": {"agree": 1, "disagree": 0}, "mean_difference": 0.02, "mean_absolute_difference_as_percent_of_the_mean_size": 6.1, "mean_absolute_difference_in_changes_between_members_as_percent_of_their_mean_size": 40.0}, "RPBE against r²SCAN+rVV10": {"on_each_member's_sign": {"agree": 1, "disagree": 1}, "on_each_pair's_order": {"agree": 1, "disagree": 0}, "mean_difference": 0.325, "mean_absolute_difference_as_percent_of_the_mean_size": 98.5, "mean_absolute_difference_in_changes_between_members_as_percent_of_their_mean_size": 10.0}}}, {"quantity": "the reaction energy, in eV", "methods_and_checks": ["Plane-wave PAW DFT on slabs in the DFT code, with no zero-point terms. A learned potential proposed the structures, r²SCAN+rVV10 converged them, and any other method is a single point on those. This sort of step hasn't been checked against measurements. Where 17 saddles from the same search were set against experiments, mostly for small molecules on silicon and metals, r²SCAN+rVV10's energy from the gas was off by 0.38 eV on average (70% of their mean size), and too low in 16. RPBE has no dispersion term, so can put a state that dispersion binds, as it does a large adsorbed molecule, far too high. The methods' agreement is therefore also counted without it."]}]}